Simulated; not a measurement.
{"formula": "MgGeTe2", "space_group": "R-3m", "property": "point defect", "of": {"defect": "As on Ge's site"}, "method": {"name": "r²SCAN+rVV10 supercell at one k-point, searched from several starting structures in PBEsol, corrected for its size, and set against HSE06's band edges", "program": "VASP 6.6.1, with our DFT code for the band edges and the permittivity, and pydefect 0.10.1 for the correction"}, "notes": ["Only the nearest neighbours are listed, so longer bonds may be left out."], "caution": "Some of these results are doubtful; see the notes after them.", "values": {"host_band_gap_eV": 0.63, "stable_charges": [1, -1], "transition_levels": [{"charges": "+1/-1", "above_valence_band_eV": 0.43, "below_conduction_band_eV": 0.19}], "formation_energy_with_fermi_level_at_valence_band_top_eV": {"+1": 0.38, "-1": 1.25}, "formation_energy_with_fermi_level_in_mid_gap_eV": 0.7, "growth_for_these_energies": {"favours_the_defect": "most", "chemical_potentials_from_elements_at_0_K_eV": {"As": -0.06, "Ge": -0.05}, "in_equilibrium_with": ["the phases into which the crystal would decompose, in its place", "solid GeTe from Alexandria", "solid MgTe from the Materials Project", "solid GeAs₂ from the Materials Project", "solid MgTe₂ from the Materials Project"]}}, "structure": {"cell": {"a": 4.226, "c": 20.531}, "sites": [["Mg", "3a", 0, 0, 0], ["Ge", "3b", 0, 0, 0.5], ["Te", "6c", 0, 0, 0.2508]], "relaxed_in": "r²SCAN+rVV10", "starting_structure": "a calculated one from the Alexandria database"}, "ground_state": {"method": "r²SCAN+rVV10", "program": "our DFT code", "energy_above_hull_meV_per_atom": 80, "magnetic_order": "none"}, "notes_on_the_results": {"notes": ["Charges from +1 to −1 were calculated, in a supercell of 48 atoms whose images lie 11.1 Å apart. There, at one mean-value k-point, away from Γ, VASP relaxed eleven defect structures with PBEsol, and then, with r²SCAN+rVV10, the best at each charge that the defect held. A relaxation stops, often at its first step in the second functional, once it is predicted to gain under 4 meV more in the first or 8 meV in the second, and that gain is counted. One that runs out of steps may have up to 50 meV left. The size correction (after Kumagai and Oba) uses a static permittivity of 61 to over 200 by axis.", "Aligned by the mean electrostatic potential, HSE06's valence-band top lies 0.19 eV below r²SCAN+rVV10's, and its conduction-band bottom 0.02 eV above r²SCAN+rVV10's, whose gap is 0.42 eV with the supercell's settings. These values leave out spin–orbit coupling, which narrows the ground state's gap by 0.07 eV. Unless it is said below, a deep level stays put while those edges move, so its depth changes by that edge's shift.", "The level (+1/−1) takes more than one electron at once (negative U), and there the charge 0 lies 0.19 eV higher by a hydrogen-like estimate.", "At a charge of +1, it has 6 Te at 2.89 to 2.93 Å, where Ge had 6 Te at 2.99 Å. At a charge of −1, it has 1 Ge at 2.57 Å and 2 Te at 2.62 to 2.71 Å, where Ge had 6 Te at 2.99 Å (of which 4 Te are now 3.26 to 3.93 Å away), and lies 1.0 Å off the site, and one Ge atom has moved 0.9 Å towards the defect's site.", "These energies put the crystal 80 meV per atom above its competing phases of other formulas, so it is taken as level with them, which narrows the chemical potentials' range or fixes them.", "At a charge of −1 the extra electrons spread widely from each of the search's usual starting structures that settled in PBEsol, whose conduction band lies too low. So four distorted starting structures were relaxed again at a k-point where that band lies 0.73 eV higher. The lowest structure that kept those electrons localised was relaxed in r²SCAN+rVV10 at the usual k-point, and kept them there too.", "No growth is in equilibrium with so unstable a crystal. Its own atoms' chemical potentials are on average 0.08 eV higher than those that are used, and one element's may be many times that, which would shift the formation energies, but not the levels.", "The remaining notes are on the crystal's structure and ground state.", "In r²SCAN+rVV10, a gap as narrow as this crystal's is often half the real one, or less."], "on_the_method": {"known_error": "Twenty donors' levels were 0.15 eV from measured ones on average, but the seven deeper than 0.1 eV were 0.4 off and the worst 1.4; formation energies were 0.5 eV off for Schottky and Frenkel pairs, nearly all in halides, and a like calculation of neutral oxygen vacancies was 0.8 eV off."}}, "run_times": {"this_property": ["Our DFT code, r²SCAN single point, 2 runs (4 atoms): 5 s (108 k-points) and 5 s (392 k-points) on 4 vCPUs (AMD EPYC).", "Our DFT code, r²SCAN single point with band energies, 5 runs (4 atoms): from 5 s (242 k-points, bands at 19 k-points) to 9 s (242 k-points, bands at 150 k-points) on 4 vCPUs, summing to 33 s.", "Our DFT code, HSE06 single point with band energies (4 atoms, 196 k-points, bands at 7 k-points): 70 s on 16 vCPUs (Intel Xeon).", "Our DFT code, r²SCAN DFPT Γ-point phonons, permittivity and Born charges with their ground state (4 atoms, 196 k-points, 784-point k-mesh for the density and further k-points of its own for the field's response): 92 s on 4 vCPUs (Intel Xeon).", "Our DFT code, r²SCAN DFPT Γ-point phonons with their ground state (4 atoms, 500 k-points): 17 s on 16 vCPUs (Intel Xeon).", "pydefect, finite-size charge corrections, 12 runs: 2 to 3 s each on 4 vCPUs (AMD EPYC), summing to 27 s.", "Its runs, timed or not, include those on the perfect crystal, and any on an element, but not those behind its hull of competing phases."]}}